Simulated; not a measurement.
{"formula": "PuSe", "space_group": "R-3m", "property": "Bader charges", "method": {"name": "r²SCAN, with Bader's analysis of the density", "program": "our DFT code", "known_error": "In our tests on over 100 crystals, our DFT code's and VASP's mean charges of an element differed by 0.01 e in the median, and by about 0.3 e at most, in perchlorates, where our DFT code's match a calculation with all the electrons."}, "notes": ["A Bader charge is not an oxidation state: in a salt it's usually smaller, and in an alloy it also counts how the atoms share the space.", "Our own script averages the atoms' charges, and gives any maximum of the density on a bond between two like atoms of a non-metal or metalloid to those atoms.", "Electrons between the atoms, as in an electride, count as an atom's unless the density has a maximum there.", "The values leave out spin–orbit coupling.", "The remaining notes are on the crystal's structure and ground state.", "A partly filled 5f shell has several states in r²SCAN, and a calculation can end in one that is up to 0.1 eV per atom above the lowest, with another gap and another ranking of the magnetic orders. In our tests, r²SCAN's volumes for metals with moments on plutonium ran from 6% too small to 10% too large. An order of the 5f electrons can distort a crystal far more here than it really does: in our tests it strained a cubic one by 3.5%.", "The ground state's moments on plutonium are the spins alone, without the orbital moments that spin–orbit coupling brings. The real moments on plutonium, and their order, may be quite different, and in many such metals they vanish.", "DFT can miss strong correlation in the 5f bands of plutonium, so the real states at the Fermi level may be quite different.", "r²SCAN can give a metal moments that are too large, or that the real one lacks, and can choose the wrong order."], "caution": "The crystal's structure or ground state is in some doubt; see the notes after the results.", "values": {"mean_charges_e": {"Pu": 1.41, "Se": -1.41}, "mean_basin_volumes_Å3": {"Pu": 22.3, "Se": 28.7}}, "structure": {"cell": {"a": 4.072, "c": 10.668}, "sites": [["Pu", "3a", 0, 0, 0], ["Se", "3b", 0, 0, 0.5]], "relaxed_in": "r²SCAN", "starting_structure": "a measured one from the Crystallography Open Database"}, "ground_state": {"method": "r²SCAN", "program": "our DFT code", "energy_above_hull_meV_per_atom": 0, "magnetic_order": "antiferromagnetic"}, "notes_on_the_results": {"notes": ["The remaining notes are on the crystal's structure and ground state.", "Its volume ends 6% larger than in the measured structure from which it began, which is beyond the usual error.", "The crystal's relaxation began in space group Fm-3m with 2 atoms in the primitive cell, and didn't keep that symmetry."]}, "run_times": {"this_property": ["Our DFT code, r²SCAN single point with Bader charges (4 atoms, 2,048 k-points, spin-polarised): 23 s on 16 vCPUs (AMD EPYC)."]}}